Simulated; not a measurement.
{"formula": "BaCa2LaRh", "space_group": "P4/mmm", "property": "orbital make-up of the electronic states", "method": {"name": "r²SCAN, with Löwdin's projections of the states", "program": "our DFT code", "known_error": "In our tests on 61 crystals, our DFT code and VASP agreed within 0.05 eV on a centre and 1 point on a share nine times in ten, but another choice of orbitals often changes a share by 10 to 60% of itself, and typically moves a centre by 0.1 eV, or by 0.3 for an early metal's d and 0.7 for a metal's p."}, "notes": ["Our DFT code projects the states on free atoms' orbitals, made orthogonal by Löwdin's method, and our own script averages over energy, so counts and shares are approximate."], "caution": "The crystal's structure or ground state is in some doubt; see the notes after the results.", "structure": {"cell": {"a": 5.904, "c": 5.445}, "sites": [["Ba", "1a", 0, 0, 0], ["Ca", "2e", 0, 0.5, 0.5], ["La", "1c", 0.5, 0.5, 0], ["Rh", "1d", 0.5, 0.5, 0.5]], "relaxed_in": "r²SCAN", "starting_structure": "a calculated one from the Alexandria database"}, "values": {"filled_shells": null, "shares_at_the_fermi_level_percent": null}, "ground_state": {"method": "r²SCAN", "program": "our DFT code", "energy_above_hull_meV_per_atom": 31, "magnetic_order": "ferromagnetic", "kind_of_order_is_decided_in_this_method": false}, "notes_on_the_results": {"notes": ["A run for this analysis departs from the ground state's: a moment differs by 0.51 μB. So one of the two isn't converged, or they are in different states. For that reason its figures, which follow, don't count as the crystal's values. Filled states per atom, of the shells that this analysis covers, with their centre, and in brackets their mean energies around the 10% and the 90% mark: Ba 5p, 6.0 electrons at −14.53 eV (−14.56 to −14.48); La 5d, 2.6 electrons at −1.33 eV (−2.80 to −0.14); La 4f, 0.2 electrons at −1.73 eV (−2.54 to −0.21); Rh 4d, 8.7 electrons at −2.26 eV (−2.77 to −1.63). Energies are from the Fermi level, and states are counted down to −12 eV, or −17 for Ba 5p and La 5d. A shell may have gaps between its marks, and a little weight in a distant band can pull either one far out. The d shell of La is wide enough to take in part of its neighbours' states, so its count can be too high. The f shell of La is empty in the free atom, so what is counted in it is mixed in from other states, and depends much on the projection.", "A run for this analysis departs from the ground state's: a moment differs by 0.51 μB. So one of the two isn't converged, or they are in different states. For that reason its figures, which follow, don't count as the crystal's values. States at the Fermi level, per eV and per atom of each element: Ba 5d 1.224, Ca 3d 0.377, La 5d 1.102, La 4f 0.073 and Rh 4d 0.170. So the states there are 29% Ba 5d, 18% Ca 3d, 26% La 5d, 2% La 4f, 4% Rh 4d and 22% in other orbitals. The d shells of Ba, Ca and La are wide enough to take in part of their neighbours' states, so their shares can be too high. All the states, of both spins, per eV and atom: 0.849 at the Fermi level. Below it they average 1.178 over 0.3 eV and 0.805 over 1.5 eV, and above it 0.701 and 1.126. Within 1.5 eV of the Fermi level, and averaged over about 0.1 eV, that density is highest (1.70) at +1.40 eV. It is lowest (0.53) at +0.30 eV.", "The remaining notes are on the crystal's structure and ground state.", "The magnetic order is undecided, since the lowest states are too close to rank with confidence. DFT often gives a metal weak moments that the real one lacks, so this one's may not be real."]}, "run_times": {"this_property": ["Our DFT code, r²SCAN single point with density of states, 8 runs (5 atoms, 1,452-point k-mesh for the density of states, spin-polarised): from 30 s (252 k-points) to 65 s (810 k-points) on 16 vCPUs (AMD EPYC), summing to 6.7 min.", "Of these, the runs added for the analysis of the shells (methods run: r²SCAN) used 54 vCPU-minutes.", "Of these, the runs added for the analysis of the Fermi level (methods run: r²SCAN) used 53 vCPU-minutes.", "A calculation may also rest on runs that weren't added for it."]}}